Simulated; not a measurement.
{"material": "Fm-3m Pt(111) on Pnma NiSi(111)", "family": "joints between two conductors", "design": {"substrate": "NiSi", "film": "Pt", "fit": 1}, "method": "One abrupt interface between two stoichiometric slabs in vacuum, at 0 K, with the film strained to the substrate. Indices are on the axes of each space group's standard setting. Each crystal was relaxed beforehand in r²SCAN+rVV10 in VASP. The learned potential PET-MAD ranked its faces and endings, and with D3 chose the arrangement, and but for magnetic metals and some other magnets set the film's thinning and inner displacements and each slab's far face, which DFT holds as they are. r²SCAN+rVV10 in our DFT code (PAW, 480 eV, dipole correction) relaxed up to 6 Å on each side of the interface, and the same atoms of each slab alone, for up to three pairs of endings. The values are those of the pair with the highest work of separation less the cost of its two cuts, which is the potential's less what the bare slabs gain in DFT.", "check_against_measurements": {"summary": "The works were compared with published values for 30 pairs. The 6 pairs of solid elements, whose values rest on estimated surface energies, were 0.27 J/m² off (root mean square), but the 24 of a metal on a carbide, nitride or boride, mostly measured as liquid drops and then raised by 28% (the median by which the solid metals' calculated surface energies exceed their liquids' measured surface tensions), were 1.3 J/m² too high on average, and their differences hardly beat predicting none (1.15 against 1.26 J/m²). The work functions of 41 faces, nearly all of elements, were 0.31 eV off, and 0.11 eV too low on average. Works between other compounds, and the distance, are unchecked. About a fifth of the library was added after this comparison: most of its magnets, ordered alloys and semimetals, every crystal of over 24 atoms, and those with Pr, Nd or a noble gas.", "properties": {"work of separation": {"bar": "missed, with an error in a change of 1.18 J/m², against a bar of 0.45 and 1.44 for predicting no change", "least_change_taken_as_resolved": "1.45 J/m²"}, "contact potential": {"bar": "missed, with an error in a change of 0.41 eV, against a bar of 0.30 and 0.82 for predicting no change", "least_change_taken_as_resolved": "0.45 eV"}}}, "warnings": ["Nothing tests how far the two crystals would react in time, or whether this interface could be grown. Other faces, endings or oxygen contents can give very different values."], "substrate": {"formula": "NiSi", "space_group": "Pnma", "lattice_lengths_A": [5.109, 3.329, 5.567], "face": "(111)", "cells_in_the_ending": 1, "outer_planes_before_relaxing": "NiSi, NiSi₂ at 0.4 Å, Si at 0.8 Å, Ni₂ at 1.6 Å", "on_the_relaxed_bare_face": "each element's outermost atom lies at a depth of 0.0 Å for Si and 0.2 Å for Ni", "bare_work_function_eV": 4.82}, "film": {"formula": "Pt", "space_group": "Fm-3m", "lattice_lengths_A": [3.935, 3.935, 3.935], "face": "(111)", "cells_in_the_ending": 1, "outer_planes_before_relaxing": "Pt, Pt at 2.3 Å", "note": "The lattice lengths are the unstrained crystal's, and the bare levels the strained film's.", "bare_work_function_eV": 5.81}, "fit": "11 cells of Pt(111) on 2 of NiSi(111), with [2-31] along [10-1], in 75.9 Å² and 146 atoms; the film is strained by +2.8% and +0.2% in the plane and −1.8% along its normal", "values": {"work_of_separation_J_per_m2": 4.5, "shortest_distance_across_A": 2.25, "contact_potential_eV": 0.98}, "standard_errors": {}, "definitions": {"work_of_separation_J_per_m2": "The energy to part the interface into two relaxed slabs, with the film still strained.", "shortest_distance_across_A": "The shortest distance between an atom of the substrate and one of the film.", "contact_potential_eV": "The film's work function less the substrate's, on the bare faces that join."}, "search": ["the learned potential PET-MAD, with D3's dispersion, relaxed 48 placings of 3 pairs of endings, and has a work of separation of 4.71 J/m² for this one", "NiSi ends, before relaxing and in one cell of its face, in NiSi, NiSi₂ at 0.4 Å, Si at 0.8 Å, Ni₂ at 1.6 Å"], "other_endings": ["in the same DFT with NiSi ending in Ni, NiSi at 0.8 Å, NiSi₂ at 1.2 Å, Si at 1.5 Å (the cut goes through a plane of Ni₂, and leaves it partly filled, with Ni), which ranks 0.23 J/m² behind: contact potential +1.03 eV and work of separation 4.17 J/m², with a bare work function of 4.78 eV for NiSi and Pt–Si nearest across (its joined cell's furthest atom, of Pt, moved 0.95 Å)", "in the same DFT with NiSi ending in Ni₂, NiSi at 1.1 Å, NiSi₂ at 1.4 Å, Si at 1.8 Å, which ranks 0.46 J/m² behind: contact potential +1.29 eV and work of separation 4.04 J/m², with a bare work function of 4.51 eV for NiSi and Pt–Si nearest across (its joined cell's furthest atom, of Si, moved 0.83 Å)"], "bonding": "shortest distance across 2.25 Å (Pt–Si, the film's atom first); contacts within 1.17 times their covalent radii and 0.7 Å of both atoms' shortest: Pt–Si 29.0 per nm² at 2.25–2.84 Å, Pt–Ni 13.2 per nm² at 2.53–2.92 Å", "structure": {"cell_A": [[4.281, 6.226, 0.0], [-7.915, 6.226, 0.0], [0.0, 0.0, 38.4]], "symbols": "Ni Ni Si Ni Si Si Ni Si Ni Ni Si Ni Si Si Ni Si Ni Ni Si Ni Si Si Ni Si Ni Ni Si Ni Si Si Ni Si Ni Ni Si Ni Si Si Ni Si Ni Ni Si Ni Si Si Ni Si Ni Ni Si Ni Si Si Ni Si Ni Ni Si Ni Si Si Ni Si Ni Ni Si Ni Si Si Ni Si Ni Ni Si Ni Si Si Ni Si Pt Pt Pt Pt Pt Pt Pt Pt Pt Pt Pt Pt Pt Pt Pt Pt Pt Pt Pt Pt Pt Pt Pt Pt Pt Pt Pt Pt Pt Pt Pt Pt Pt Pt Pt Pt Pt Pt Pt Pt Pt Pt Pt Pt Pt Pt Pt Pt Pt Pt Pt Pt Pt Pt Pt Pt Pt Pt Pt Pt Pt Pt Pt Pt Pt Pt", "substrate_atoms": 80, "positions_from_the_learned_potential_A": [[1.6, 3.51, 7.04], [-5.25, 7.32, 7.44], [-3.09, 7.7, 7.8], [-7.49, 6.11, 8.17], [-4.68, 10.64, 8.15], [0.76, 5.25, 8.1], [-0.7, 3.6, 8.46], [1.03, 2.07, 8.59], [-4.6, 8.67, 9.39], [-3.7, 6.18, 9.52], [-7.58, 6.51, 10.36], [0.26, 5.0, 10.5], [-2.95, 9.47, 10.69], [2.5, 4.22, 10.69], [1.09, 2.46, 10.87], [-5.11, 7.14, 11.06], [-2.89, 7.47, 11.81], [-3.72, 11.21, 12.08], [0.33, 5.29, 12.79], [2.04, 3.76, 13.0], [0.64, 2.0, 13.14], [-3.62, 9.23, 13.2], [-5.03, 7.46, 13.34], [2.76, 5.93, 13.57], [-7.18, 6.24, 14.26], [-0.11, 3.76, 14.52], [2.14, 4.04, 15.26], [-4.06, 8.73, 15.55], [-5.5, 7.0, 15.64], [-0.01, 1.77, 15.65], [2.86, 6.21, 15.86], [-3.35, 10.9, 15.92], [0.73, 5.08, 16.71], [1.69, 2.54, 16.99], [-4.12, 9.0, 18.02], [-2.32, 7.59, 17.77], [2.36, 5.89, 18.17], [-6.38, 6.82, 18.16], [-1.38, 5.04, 18.12], [0.7, 3.82, 18.54], [-0.22, 9.73, 7.04], [0.85, 7.32, 7.44], [-1.27, 1.47, 7.8], [-1.4, 6.11, 8.17], [-2.86, 4.41, 8.15], [-5.34, 5.25, 8.1], [-2.52, 9.82, 8.46], [-0.79, 8.29, 8.59], [-2.79, 2.45, 9.39], [2.39, 6.18, 9.52], [-1.48, 6.51, 10.36], [-5.84, 5.0, 10.5], [-1.14, 3.25, 10.69], [-3.59, 4.22, 10.69], [-0.72, 8.69, 10.87], [0.99, 7.14, 11.06], [-1.07, 1.25, 11.81], [-1.91, 4.99, 12.08], [-5.76, 5.29, 12.79], [-4.05, 3.76, 13.0], [-1.18, 8.22, 13.14], [-1.81, 3.0, 13.2], [1.07, 7.46, 13.34], [-3.33, 5.93, 13.56], [-1.07, 6.23, 14.26], [-1.9, 9.96, 14.53], [-3.95, 4.08, 15.29], [-2.22, 2.54, 15.61], [0.62, 7.05, 15.62], [-1.86, 7.94, 15.59], [-3.28, 6.21, 15.84], [-1.52, 4.72, 15.98], [-5.36, 5.08, 16.85], [-0.23, 8.81, 16.91], [-2.43, 2.99, 17.95], [-0.61, 1.52, 17.82], [-3.6, 5.73, 18.25], [-0.1, 6.92, 18.21], [-3.45, 11.32, 18.03], [-1.74, 9.77, 18.39], [0.07, 7.47, 31.36], [-1.53, 7.27, 29.11], [1.68, 7.64, 26.91], [0.06, 7.46, 24.71], [-1.58, 7.28, 22.52], [-0.86, 8.66, 20.2], [0.35, 4.64, 31.36], [-1.26, 4.44, 29.11], [1.95, 4.81, 26.91], [0.33, 4.6, 24.72], [-1.3, 4.41, 22.52], [-0.61, 5.91, 20.36], [-1.93, 2.94, 31.36], [0.74, 8.97, 29.11], [-0.33, 3.12, 26.91], [-1.95, 2.9, 24.69], [0.75, 8.95, 22.4], [-2.95, 4.21, 20.03], [-5.02, 9.73, 31.36], [1.28, 3.31, 29.11], [-3.42, 9.91, 26.91], [-5.04, 9.71, 24.69], [1.27, 3.25, 22.43], [1.97, 4.86, 20.27], [0.62, 1.81, 31.36], [-0.99, 1.61, 29.11], [-5.69, 8.21, 26.91], [0.62, 1.77, 24.7], [-1.02, 1.54, 22.46], [-0.52, 3.07, 20.27], [2.62, 6.33, 31.36], [1.01, 6.14, 29.11], [-0.05, 0.29, 26.91], [2.62, 6.3, 24.72], [1.01, 6.14, 22.52], [1.64, 7.6, 19.72], [-2.47, 8.6, 31.36], [-4.08, 8.41, 29.11], [-0.87, 8.78, 26.91], [-2.49, 8.6, 24.7], [-4.12, 8.41, 22.42], [-3.43, 9.9, 20.2], [-4.75, 6.9, 31.36], [-6.36, 6.71, 29.11], [-3.14, 7.08, 26.91], [-4.76, 6.89, 24.67], [-6.33, 6.71, 22.38], [-5.7, 8.36, 19.79], [-2.74, 11.43, 31.36], [-4.35, 11.24, 29.11], [-5.42, 5.38, 26.91], [-2.73, 11.42, 24.7], [-4.33, 11.23, 22.49], [-0.04, 0.33, 20.17], [-2.2, 5.77, 31.36], [-3.81, 5.58, 29.11], [-0.6, 5.95, 26.91], [-2.22, 5.75, 24.71], [-3.84, 5.55, 22.39], [-3.18, 7.09, 20.17], [-4.48, 4.07, 31.36], [-1.81, 10.1, 29.11], [-2.87, 4.25, 26.91], [-4.48, 4.07, 24.68], [-1.79, 10.13, 22.42], [-5.42, 5.42, 19.9]], "relaxed_positions_A": [[1.6, 3.51, 7.04], [-5.25, 7.32, 7.44], [-3.09, 7.7, 7.8], [-7.49, 6.11, 8.17], [-4.68, 10.64, 8.15], [0.76, 5.25, 8.1], [-0.7, 3.6, 8.46], [1.03, 2.07, 8.59], [-4.6, 8.67, 9.39], [-3.7, 6.18, 9.52], [-7.58, 6.51, 10.36], [0.26, 5.0, 10.5], [-2.95, 9.47, 10.69], [2.5, 4.22, 10.69], [1.09, 2.46, 10.87], [-5.11, 7.14, 11.06], [-2.89, 7.47, 11.81], [-3.72, 11.21, 12.08], [0.33, 5.29, 12.79], [2.04, 3.76, 13.0], [0.64, 2.0, 13.14], [-3.62, 9.23, 13.2], [-5.03, 7.46, 13.34], [2.76, 5.93, 13.57], [-7.18, 6.24, 14.27], [-0.11, 3.77, 14.52], [2.15, 4.05, 15.28], [-4.06, 8.74, 15.56], [-5.51, 6.99, 15.67], [0.0, 1.78, 15.68], [2.85, 6.24, 15.84], [-3.34, 10.92, 15.98], [0.76, 5.08, 16.74], [1.7, 2.55, 17.01], [-4.1, 9.03, 18.05], [-2.32, 7.58, 17.79], [2.42, 5.84, 18.2], [-6.38, 6.86, 18.2], [-1.36, 5.02, 18.16], [0.73, 3.82, 18.59], [-0.22, 9.73, 7.04], [0.85, 7.32, 7.44], [-1.27, 1.47, 7.8], [-1.4, 6.11, 8.17], [-2.86, 4.41, 8.15], [-5.34, 5.25, 8.1], [-2.52, 9.82, 8.46], [-0.79, 8.29, 8.59], [-2.79, 2.45, 9.39], [2.39, 6.18, 9.52], [-1.48, 6.51, 10.36], [-5.84, 5.0, 10.5], [-1.14, 3.25, 10.69], [-3.59, 4.22, 10.69], [-0.72, 8.69, 10.87], [0.99, 7.14, 11.06], [-1.07, 1.25, 11.81], [-1.91, 4.99, 12.08], [-5.76, 5.29, 12.79], [-4.05, 3.76, 13.0], [-1.18, 8.22, 13.14], [-1.81, 3.0, 13.2], [1.07, 7.46, 13.34], [-3.34, 5.93, 13.57], [-1.09, 6.22, 14.25], [-1.9, 9.97, 14.54], [-3.93, 4.08, 15.29], [-2.22, 2.52, 15.6], [0.6, 7.03, 15.62], [-1.87, 7.94, 15.6], [-3.29, 6.21, 15.85], [-1.5, 4.71, 16.01], [-5.33, 5.07, 16.88], [-0.23, 8.81, 16.89], [-2.47, 3.0, 17.97], [-0.64, 1.52, 17.85], [-3.57, 5.72, 18.29], [-0.12, 6.92, 18.22], [-3.37, 11.29, 18.1], [-1.67, 9.73, 18.44], [0.09, 7.47, 31.38], [-1.52, 7.27, 29.13], [1.69, 7.64, 26.93], [0.08, 7.46, 24.73], [-1.56, 7.24, 22.57], [-0.86, 8.68, 20.31], [0.36, 4.64, 31.38], [-1.25, 4.44, 29.13], [1.96, 4.81, 26.93], [0.36, 4.59, 24.73], [-1.27, 4.39, 22.54], [-0.58, 5.91, 20.39], [-1.92, 2.94, 31.38], [0.75, 8.97, 29.13], [-0.31, 3.12, 26.93], [-1.92, 2.89, 24.72], [0.78, 8.94, 22.46], [-2.95, 4.2, 20.09], [-5.01, 9.73, 31.38], [1.3, 3.31, 29.13], [-3.4, 9.91, 26.93], [-5.02, 9.71, 24.71], [1.28, 3.23, 22.46], [1.99, 4.86, 20.33], [0.63, 1.81, 31.38], [-0.98, 1.61, 29.13], [-5.68, 8.21, 26.93], [0.64, 1.77, 24.71], [-1.0, 1.54, 22.49], [-0.52, 3.04, 20.29], [2.63, 6.33, 31.38], [1.02, 6.14, 29.13], [-0.04, 0.29, 26.93], [2.64, 6.3, 24.74], [1.03, 6.14, 22.55], [1.62, 7.57, 19.71], [-2.46, 8.6, 31.38], [-4.07, 8.41, 29.13], [-0.86, 8.78, 26.93], [-2.48, 8.6, 24.73], [-4.1, 8.39, 22.47], [-3.41, 9.89, 20.27], [-4.74, 6.9, 31.38], [-6.35, 6.71, 29.13], [-3.13, 7.08, 26.93], [-4.73, 6.88, 24.69], [-6.31, 6.68, 22.42], [-5.68, 8.36, 19.85], [-2.73, 11.43, 31.38], [-4.34, 11.24, 29.13], [-5.41, 5.38, 26.93], [-2.71, 11.43, 24.72], [-4.31, 11.22, 22.54], [-0.02, 0.34, 20.21], [-2.19, 5.77, 31.38], [-3.8, 5.58, 29.13], [-0.59, 5.95, 26.93], [-2.2, 5.73, 24.74], [-3.81, 5.54, 22.45], [-3.13, 7.08, 20.23], [-4.47, 4.07, 31.38], [-1.79, 10.1, 29.13], [-2.86, 4.25, 26.93], [-4.46, 4.06, 24.71], [-1.77, 10.1, 22.5], [-5.39, 5.42, 19.93]], "largest_force_eV_per_A": 0.026}, "run_times": ["structure search with the learned potential PET-MAD and D3 (146 atoms): 521 s on 16 vCPUs (AMD EPYC).", "r²SCAN+rVV10 relaxation of a slab in our DFT code, 7 runs (66 to 146 atoms): 47 to 377 s each on 16 vCPUs (AMD EPYC).", "r²SCAN+rVV10 single point of a slab in our DFT code, 7 runs (66 to 146 atoms): 44 to 401 s each on 16 vCPUs (AMD EPYC, Intel Xeon)."]}